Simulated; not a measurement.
{"fragment": "Ru(CF3C(O)CC(CF3)O)(hfac)(CO)2", "formula": "RuC12HO6F12", "abbreviations": {"hfac": "hexafluoroacetylacetonate, C5HO2F6"}, "face": "Ru(0001)", "about": "Part of a network of reactions for the thermal atomic layer deposition of Ru on itself. The slab was cut from the crystal at rev-vdW-DF2's lattice (a = 2.711, c = 4.276 Å), and is 6.4 Å thick, with its lowest 50% of atoms held. In rev-vdW-DF2's tests of this slab with Cl, CO and an adatom, a finer k-mesh than the energies' moved an energy of adsorption by up to 0.01 eV (0.5%), a wider cell (where the site was the same) by 0.01 eV (0.6%), and more held layers by 0.07 eV (3.3%), where the percentages are of those energies' mean size.", "method": "Plane-wave PAW DFT. rev-vdW-DF2 made the structures and vibrations, from starts that learned potentials proposed, and r²SCAN+rVV10, optB88-vdW and RPBE are single points on those structures. optB88-vdW is close kin to rev-vdW-DF2, so their agreement shows little, and RPBE has no dispersion, so it binds large fragments too weakly. A star marks what is adsorbed. Each fragment is alone in its cell on a clean face, where a film that grows is crowded and rough. Energies are electronic, with no zero-point energy unless they say so. The slab is Ru100, with its lowest 50 atoms held, in a cell of 1.59 nm² by 25 Å, with a dipole correction. Its k-mesh is 2×2 shifted for structures and 3×3 shifted for energies, which are extrapolated from a Gaussian smearing of 0.2 eV. Each energy had a search for lower electronic states. rev-vdW-DF2's also tested for a magnet, and the other methods have spin only where it found one. Free molecules and solids were relaxed in rev-vdW-DF2 too, in cells and meshes of their own, and each method has one cutoff for them and the slab. Atoms count as bonded within 1.22 times the sum of their covalent radii plus 0.1 Å, and hollows of different stacking aren't told apart. Wavenumbers are with the slab held still, so by the reduced mass the stretch of a bond to one of its atoms is too low, by up to about half where that atom is much the lighter.", "search": "The learned potential PET-MAD relaxed 112 starts, which were made by docking it at random sites. It then tried 96 changes to the lowest. Another learned potential relaxed 144 more starts. DFT relaxed 4 of the proposed structures.", "known_errors": ["Against 9 binding energies of H, O and small molecules on Ru, Rh and Ir, derived from measurements, the mean absolute error was 0.33 eV (29% of the mean size) in rev-vdW-DF2, 0.49 (43%) in r²SCAN+rVV10, 0.33 (29%) in optB88-vdW and 0.29 (25%) in RPBE. In rev-vdW-DF2, all of them were too strong. RPBE's error is mostly that of NH₃ and two alkanes, which it binds too weakly or not at all. In rev-vdW-DF2, 7 differences between them of over 0.2 eV (0.61 on average) were 25% off, and 100% had the right sign. So rev-vdW-DF2 missed our pass mark (0.2 eV and 25%, with differences under 50% off and 85% right in sign). Trends between faces are barely tested. No measured case had a halogen, a precursor or a large ligand, or was on Mo or a compound.", "In all 26 whole reactions that were checked against tabulated enthalpies (of metal halides, carbonyls and RuO₄), all four methods put the way from the gaseous precursor to the film too far uphill, by a mean 1.6 to 1.9 eV a molecule (47% to 57% of the mean size). Their spread doesn't show this error, and how it's shared among the steps is unknown.", "A random 75 early fragments were searched again, about three times as hard and from another seed. In rev-vdW-DF2 that found a state over 0.1 eV lower (3% of a mean formation energy) in 6 of them, by at most 0.8 eV. The larger ones among them had had about 50 to 65 starts on PET-MAD, where later ones have 112."], "first_starts_that_became_something_else_on_PET-MAD": {"Ru(CF3C(O)CC(CF3)O)(hfac)(CO)* + CO*": 12, "Ru(CF3C(O)CC(CF3)OCO)(hfac)(CO)*": 3, "Ru(CC(CF3)O)(CF3CO)(hfac)(CO)2*": 2, "Ru(CF3C(O)CC(CF3)O)(CO)2* + hfac*": 2, "others": 13}, "formation_energy_eV": {"reaction": "Ru(solid) + 12 CH4(g) + 6 H2O(g) + 12 HF(g) → Ru(CF3C(O)CC(CF3)O)(hfac)(CO)2* + 35.5 H2(g)", "rev-vdW-DF2": 19.35, "r²SCAN+rVV10": 20.32, "optB88-vdW": 18.52, "RPBE": 27.57, "range": "9.05 eV, 42% of their mean size (1.80 eV without RPBE)", "signs": "agree"}, "in_rev-vdW-DF2": {"bonded": "Ru to 3 Ru; C to 1 Ru (×6); O to 1 Ru (×4); C to 3 Ru", "bonds_to_the_slab_Å": {"Ru1–Ru(s)": [2.72, 2.74, 2.81], "C4–Ru(s)": [2.14], "O6–Ru(s)": [2.14], "C7–Ru(s)": [2.24], "C8–Ru(s)": [2.28], "C10–Ru(s)": [2.17], "O11–Ru(s)": [2.12], "O20–Ru(s)": [1.99], "C21–Ru(s)": [2.21], "C22–Ru(s)": [2.06, 2.41, 2.42], "C23–Ru(s)": [2.18], "O24–Ru(s)": [2.05]}, "own_bonds_Å": {"Ru1–C2": 1.91, "C2–O3": 1.15, "Ru1–C4": 1.96, "C4–O5": 1.19, "Ru1–O6": 2.37, "O6–C7": 1.37, "C7–C8": 1.44, "C8–C10": 1.47, "Ru1–O11": 2.12, "C10–O11": 1.42, "C10–C12": 1.53, "C12–F13": 1.35, "C12–F14": 1.36, "C12–F15": 1.36, "C7–C16": 1.53, "C16–F17": 1.39, "C16–F18": 1.35, "C16–F19": 1.34, "O20–C21": 1.37, "C21–C22": 1.47, "C22–C23": 1.46, "Ru1–O24": 2.08, "C23–O24": 1.42, "C23–C25": 1.53, "C25–F26": 1.35, "C25–F27": 1.35, "C25–F28": 1.36, "C21–C29": 1.53, "C29–F30": 1.36, "C29–F31": 1.35, "C29–F32": 1.35}, "bader_charge_e": -2.53, "bader_charges_e": {"Ru1": 0.94, "C2": 0.97, "O3": -1.07, "C4": 0.74, "O5": -1.09, "O6": -1.02, "C7": 0.49, "C8": -0.11, "C10": 0.37, "O11": -0.99, "C12": 1.74, "F13": -0.63, "F14": -0.61, "F15": -0.64, "C16": 1.72, "F17": -0.63, "F18": -0.63, "F19": -0.61, "O20": -0.94, "C21": 0.48, "C22": -0.28, "C23": 0.38, "O24": -0.95, "C25": 1.76, "F26": -0.64, "F27": -0.63, "F28": -0.61, "C29": 1.76, "F30": -0.63, "F31": -0.64, "F32": -0.61}, "work_function_eV": {"clean": 5.29, "with_it": 5.89}, "d_band_centre_of_the_bonded_atoms_when_clean_eV": -1.46, "largest_move_of_a_slab_atom_Å": 0.12, "wavenumbers_cm-1": "40 42 49 54 56 59 59 64 68 70 71 72 74 94 97 111 126 133 139 154 168 177 187 194 197 202 222 228 249 275 279 288 315 335 354 358 365 376 382 404 406 418 433 436 441 455 465 472 474 488 495 502 510 513 523 546 557 571 578 613 619 626 650 660 677 684 728 733 761 778 780 872 925 944 954 984 1018 1024 1049 1054 1075 1090 1095 1115 1118 1140 1150 1174 1201 1215 1255 1267 1402 1737 2009 3075", "poses_and_their_eV_above_it_on_the_structures_mesh": [["Ru to 3 Ru; C to 1 Ru (×6); O to 1 Ru (×4); C to 3 Ru", 0.0], ["Ru to 3 Ru; C to 2 Ru; O to 1 Ru (×5); C to 1 Ru (×5); C to 3 Ru", 0.3], ["Ru to 2 Ru; C to 2 Ru (×2); O to 1 Ru (×5); C to 1 Ru (×4)", 0.31]], "structure_Å": "Ru1 0.00 0.00 2.22; C2 -0.14 0.02 4.13; O3 -0.25 -0.02 5.27; C4 -1.50 -1.27 2.16; O5 -2.21 -1.96 2.81; O6 1.75 1.59 2.04; C7 1.52 2.93 2.15; C8 0.25 3.60 2.17; H9 0.26 4.58 2.66; C10 -1.11 3.06 2.02; O11 -1.23 1.67 1.78; C12 -2.04 3.46 3.15; F13 -2.01 4.80 3.37; F14 -1.68 2.86 4.32; F15 -3.33 3.10 2.92; C16 2.60 3.59 3.02; F17 3.87 3.43 2.48; F18 2.43 4.91 3.19; F19 2.64 3.01 4.24; O20 -1.01 -5.27 1.95; C21 0.35 -5.08 2.06; C22 0.85 -3.76 1.65; C23 1.85 -2.78 2.06; O24 1.51 -1.40 1.96; C25 2.84 -2.92 3.23; F26 3.70 -3.95 3.07; F27 3.59 -1.80 3.36; F28 2.18 -3.10 4.40; C29 0.82 -5.92 3.25; F30 0.38 -7.20 3.13; F31 2.16 -5.97 3.35; F32 0.33 -5.44 4.41; Ru(s) -1.54 -0.92 0.05; Ru(s) 1.26 -0.92 -0.01; Ru(s) -0.23 1.47 -0.08; Ru(s) 2.50 1.45 0.04; Ru(s) 1.21 3.81 0.11; Ru(s) -1.51 3.84 0.03; Ru(s) -1.51 -5.57 0.05; Ru(s) 1.18 -5.57 0.07; Ru(s) -0.16 -3.21 -0.06; Ru(s) 2.56 -3.22 0.04"}, "run_times": ["a search for a fragment's poses with the learned potential PET-MAD (132 atoms): 2,415 s on 16 vCPUs (AMD EPYC).", "relaxations with a learned potential, and not DFT (132 atoms): 27 s on one shared H100.", "rev-vdW-DF2 relaxation of a slab, 5 runs (100 to 132 atoms): 82 to 1,047 s each on 16 vCPUs (AMD EPYC, Intel Xeon).", "rev-vdW-DF2 single point on a slab, with a search for lower electronic states, 3 runs (100 to 132 atoms): 47 to 1,232 s each on 16 vCPUs (AMD EPYC, Intel Xeon).", "r²SCAN+rVV10 single point on a slab, with a search for lower electronic states, 2 runs (100 to 132 atoms): 266 to 791 s each on 16 vCPUs (AMD EPYC, Intel Xeon).", "optB88-vdW single point on a slab, with a search for lower electronic states, 2 runs (100 to 132 atoms): 78 to 151 s each on 16 vCPUs (AMD EPYC).", "RPBE single point on a slab, with a search for lower electronic states, 2 runs (100 to 132 atoms): 54 to 175 s each on 16 vCPUs (AMD EPYC, Intel Xeon).", "rev-vdW-DF2 force constants of an adsorbate by finite differences in the DFT code, 6 runs (132 atoms): 921 to 2,576 s each on 16 vCPUs (AMD EPYC, Intel Xeon)."]}